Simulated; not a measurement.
{"formula": "C44H22F4N4", "space_group": "P-1", "property": "electric field gradients and quadrupole couplings", "method": {"name": "r²SCAN+rVV10", "program": "dft", "known_error": "In our tests on 74 crystals, 83 quadrupole couplings of various elements lay typically 10% from the measured ones, and within 25% four times in five, though small ones can be far off."}, "notes": ["The gradients are for atoms at rest. Vzz is the tensor's principal value of largest size. A coupling is the size of eQVzz/h, for the isotope's tabulated quadrupole moment Q (Stone, IAEA, INDC(NDS)-0833, 2021). A site's number counts its element's sites in the structure's order.", "Our tests had no ²H, and no ¹⁴N in a molecule. Where water or a CH₃, NH₃ or NH₄ group turns, a measured coupling is an average, and can be far smaller."], "caution": "The crystal's structure or ground state is in some doubt; see the notes after the results.", "structure": {"cell": {"a": 6.861, "b": 9.3, "c": 11.736, "alpha": 84.2, "beta": 84.95, "gamma": 89.68}, "sites": [["C", "2i", 0.0622, 0.1257, 0.0385], ["C", "2i", 0.0264, 0.1852, 0.7219], ["C", "2i", 0.0188, 0.5846, 0.3923], ["C", "2i", 0.0381, 0.6694, 0.2847], ["C", "2i", 0.0631, 0.354, 0.5085], ["C", "2i", 0.0819, 0.4385, 0.4008], ["C", "2i", 0.1071, 0.1262, 0.6259], ["C", "2i", 0.1277, 0.208, 0.5174], ["C", "2i", 0.1226, 0.606, 0.1873], ["C", "2i", 0.1384, 0.903, 0.9536], ["C", "2i", 0.1982, 0.0308, -0.0067], ["C", "2i", 0.166, 0.3778, 0.3016], ["C", "2i", 0.185, 0.465, 0.1955], ["C", "2i", 0.2115, 0.1501, 0.4168], ["C", "2i", 0.2299, 0.2317, 0.3128], ["C", "2i", 0.2831, 0.8004, 0.9027], ["C", "2i", 0.3804, 0.3874, 0.8212], ["C", "2i", 0.4172, 0.5618, 0.5947], ["C", "2i", 0.4362, 0.6414, 0.4906], ["C", "2i", 0.4613, 0.334, 0.7186], ["C", "2i", 0.4798, 0.415, 0.6113], ["C", "2i", 0.4764, 0.8112, 0.2631], ["H", "2i", 0.01, 0.1205, 0.8044], ["H", "2i", 0.1119, 0.2255, 0.0669], ["H", "2i", 0.1565, 0.0148, 0.6327], ["H", "2i", 0.1372, 0.6713, 0.1051], ["H", "2i", 0.2615, 0.039, 0.4232], ["H", "2i", 0.252, 0.421, 0.1194], ["H", "2i", 0.3528, 0.0567, -0.0118], ["H", "2i", 0.2138, 0.6983, 0.891], ["H", "2i", 0.2946, 0.1845, 0.2377], ["H", "2i", 0.403, 0.7763, 0.9572], ["H", "2i", 0.3497, 0.8471, 0.8192], ["N", "2i", 0.3167, 0.4209, 0.9094], ["N", "2i", 0.4272, 0.9292, 0.2408], ["F", "2i", 0.3355, 0.6236, 0.6842], ["F", "2i", 0.3718, 0.7769, 0.4842]], "relaxed_in": "r²SCAN+rVV10", "starting_structure": "a measured one from the Crystallography Open Database"}, "values": {"sites": {"C1": {"Vzz_1e21_V_per_m2": 2.78, "asymmetry": 0.19}, "C2": {"Vzz_1e21_V_per_m2": 3.52, "asymmetry": 0.2}, "C3": {"Vzz_1e21_V_per_m2": 2.62, "asymmetry": 0.1}, "C4": {"Vzz_1e21_V_per_m2": 2.74, "asymmetry": 0.08}, "C5": {"Vzz_1e21_V_per_m2": 2.63, "asymmetry": 0.03}, "C6": {"Vzz_1e21_V_per_m2": 2.64, "asymmetry": 0.06}, "C7": {"Vzz_1e21_V_per_m2": 2.93, "asymmetry": 0.24}, "C8": {"Vzz_1e21_V_per_m2": 3.04, "asymmetry": 0.11}, "C9": {"Vzz_1e21_V_per_m2": 3.41, "asymmetry": 0.21}, "C10": {"Vzz_1e21_V_per_m2": 2.86, "asymmetry": 0.32}, "C11": {"Vzz_1e21_V_per_m2": 2.74, "asymmetry": 0.2}, "C12": {"Vzz_1e21_V_per_m2": 3.04, "asymmetry": 0.12}, "C13": {"Vzz_1e21_V_per_m2": 3.21, "asymmetry": 0.19}, "C14": {"Vzz_1e21_V_per_m2": 3.04, "asymmetry": 0.3}, "C15": {"Vzz_1e21_V_per_m2": 3.22, "asymmetry": 0.26}, "C16": {"Vzz_1e21_V_per_m2": 0.71, "asymmetry": 0.56}, "C17": {"Vzz_1e21_V_per_m2": -2.94, "asymmetry": 0.05}, "C18": {"Vzz_1e21_V_per_m2": 3.87, "asymmetry": 0.57}, "C19": {"Vzz_1e21_V_per_m2": 3.98, "asymmetry": 0.54}, "C20": {"Vzz_1e21_V_per_m2": 0.99, "asymmetry": 0.4}, "C21": {"Vzz_1e21_V_per_m2": 1.81, "asymmetry": 0.01}, "C22": {"Vzz_1e21_V_per_m2": -2.99, "asymmetry": 0.05}, "H1": {"Vzz_1e21_V_per_m2": 2.8, "asymmetry": 0.06, "isotope": "2H", "quadrupole_coupling_size_MHz": 0.194, "highest_NQR_line_MHz": 0.148}, "H2": {"Vzz_1e21_V_per_m2": 2.91, "asymmetry": 0.07, "isotope": "2H", "quadrupole_coupling_size_MHz": 0.201, "highest_NQR_line_MHz": 0.154}, "H3": {"Vzz_1e21_V_per_m2": 2.85, "asymmetry": 0.07, "isotope": "2H", "quadrupole_coupling_size_MHz": 0.197, "highest_NQR_line_MHz": 0.151}, "H4": {"Vzz_1e21_V_per_m2": 2.85, "asymmetry": 0.05, "isotope": "2H", "quadrupole_coupling_size_MHz": 0.197, "highest_NQR_line_MHz": 0.151}, "H5": {"Vzz_1e21_V_per_m2": 2.86, "asymmetry": 0.06, "isotope": "2H", "quadrupole_coupling_size_MHz": 0.198, "highest_NQR_line_MHz": 0.151}, "H6": {"Vzz_1e21_V_per_m2": 2.78, "asymmetry": 0.06, "isotope": "2H", "quadrupole_coupling_size_MHz": 0.192, "highest_NQR_line_MHz": 0.147}, "H7": {"Vzz_1e21_V_per_m2": 2.9, "asymmetry": 0.07, "isotope": "2H", "quadrupole_coupling_size_MHz": 0.2, "highest_NQR_line_MHz": 0.154}, "H8": {"Vzz_1e21_V_per_m2": 2.78, "asymmetry": 0.04, "isotope": "2H", "quadrupole_coupling_size_MHz": 0.192, "highest_NQR_line_MHz": 0.146}, "H9": {"Vzz_1e21_V_per_m2": 2.83, "asymmetry": 0.05, "isotope": "2H", "quadrupole_coupling_size_MHz": 0.196, "highest_NQR_line_MHz": 0.149}, "H10": {"Vzz_1e21_V_per_m2": 2.78, "asymmetry": 0.03, "isotope": "2H", "quadrupole_coupling_size_MHz": 0.192, "highest_NQR_line_MHz": 0.146}, "H11": {"Vzz_1e21_V_per_m2": 2.77, "asymmetry": 0.03, "isotope": "2H", "quadrupole_coupling_size_MHz": 0.192, "highest_NQR_line_MHz": 0.145}, "N1": {"Vzz_1e21_V_per_m2": -8.17, "asymmetry": 0.15, "Vzz_axis": "towards a neighbouring C", "isotope": "14N", "quadrupole_coupling_size_MHz": 4.04, "highest_NQR_line_MHz": 3.18}, "N2": {"Vzz_1e21_V_per_m2": -8.18, "asymmetry": 0.15, "Vzz_axis": "towards a neighbouring C", "isotope": "14N", "quadrupole_coupling_size_MHz": 4.04, "highest_NQR_line_MHz": 3.18}, "F1": {"Vzz_1e21_V_per_m2": 28.5, "asymmetry": 0.16}, "F2": {"Vzz_1e21_V_per_m2": 28.6, "asymmetry": 0.15}}}, "ground_state": {"method": "r²SCAN+rVV10", "program": "dft", "energy_above_hull_meV_per_atom": 310, "magnetic_order": "none"}, "notes_on_the_results": {"notes": ["By Löwdin's projections, N1's p orbital along the axis of Vzz holds 1.49 electrons, and the two across it 1.09 each on average; N2's p orbital along the axis of Vzz holds 1.49 electrons, and the two across it 1.09 each on average. These counts move charge from anions to cations, so they compare only between sites with like neighbours, and to about 0.03 electron. In our tests such counts followed large changes of a gradient, but not always those of about 10%.", "The remaining notes are on the crystal's structure and ground state.", "The crystal's relaxation moved far from the starting structure.", "Its volume ends 6% smaller than in the measured structure from which it began. The calculation leaves out thermal and zero-point expansion.", "In our tests on crystals of molecules, so narrow a gap in r²SCAN+rVV10 was typically 25 to 40% narrower than HSE06's, which may itself be too narrow."]}, "run_times": {"this_property": ["r²SCAN+rVV10 single point with electric field gradients (74 atoms, 60 k-points): 35 s on 16 vCPUs (AMD EPYC).", "r²SCAN+rVV10 single point (74 atoms, 60 k-points): 94 s on 16 vCPUs (Intel Xeon).", "Together these used 34 vCPU-minutes."]}}